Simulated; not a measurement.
{"material": "amorphous SiO₂/largely crystalline HfO₂ with an oxide layer of 75% Tm and 25% Po", "family": "dipole layers between amorphous silica and largely crystalline hafnia", "design": {"dopant": "Po", "codopant": "Tm", "share": 75}, "added_cations_1e14_per_cm2": {"Po": 1.81, "Tm": 5.44}, "method": "Learned potentials made this structure. NEP89 quenched the two films, and PET-MAD relaxed them, and then, with every mass set to 25 u, melted the middle of the stack at 5000 K, held it at 3200 K for 4.5 ps, cooled it to 1400 K in 9 ps and then to 100 K, and relaxed it. r²SCAN in our DFT code at 500 eV (PAW, Γ point, dipole correction) then relaxed it for up to 12 steps, towards 0.12 eV/Å. Atoms tagged 0 stayed where the potentials put them, and those tagged 2 moved as one body. The undoped stacks' and crystalline oxides' values were calculated beforehand in our DFT code, with the same PAW files. A threshold shift is the vacuum step of a blank, which is the same stack with a layer of HfO₂, less this stack's. The learned potential is poor for open 4f shells, so it melted Lu in place of Tm, and only the DFT relaxation tells the two apart. There Tm is trivalent, with its 4f electrons held in the core, so their levels are left out of the gap.", "check_against_measurements": "This method missed its check: for six elements, differences between mean shifts were 0.32 V off, where 0.25 was allowed and predicting no change gives 0.44. That supports a large change's direction, and not its size. The other quantities are unchecked. No measured shift was compared for Po. No measured shift was compared for Tm.", "limits": "There is no silicon channel, gate metal or fixed charge, and the layer was put at the interface by hand. The potentials have no explicit long-range electrostatics. PET-MAD's energies favour large dipoles more than r²SCAN's do, so it probably exaggerates differences between layers. The slab's free faces can set its gap. The melt's height is fixed by an assumed volume for each oxide, which the added thickness mostly repeats.", "note": "This is one small glass. Its step scatters from glass to glass by 0.6 to 1.2 V, depending on the layer, so only the mean of many is a prediction. A state's shares are as our DFT code divides it among the atoms, and another division would give other shares.", "caution": "Some of these results are doubtful; see the notes after them.", "zero_of_the_shifts": "The blank only adds HfO₂ to HfO₂, which should shift nothing, yet its vacuum step lies 0.26 ± 0.05 V from that of the stack with no layer, for an unknown cause. So the zero of these shifts is unsure by about that much, and those from the blank were mostly more negative than the measured ones.", "threshold_shift_of_all_cells_V": {"mean": -0.529, "standard_error": 0.073, "cells": 125, "mean_from_the_stack_with_no_layer": -0.262}, "r2SCAN": {"vacuum_step_hafnia_less_silica_eV": -1.587, "slab_gap_eV": 3.941, "highest_filled_state_shares": {"O": 0.95, "Si": 0.03, "Hf": 0.0, "Tm": 0.01, "Po": 0.0}, "lowest_empty_state_shares": {"O": 0.49, "Si": 0.03, "Hf": 0.03, "Tm": 0.01, "Po": 0.44}, "threshold_shift_V": -0.319, "largest_force_left_eV_per_angstrom": 0.947, "dopants": {"Po": {"effective_coordination_number": 3.98, "oxygen_bond_angstrom": 2.119, "share_of_its_oxygens_on_Si": 0.56, "share_of_its_oxygens_on_Hf": 0.44}, "Tm": {"effective_coordination_number": 5.63, "oxygen_bond_angstrom": 2.214, "share_of_its_oxygens_on_Si": 0.5, "share_of_its_oxygens_on_Hf": 0.56}}, "Si_O_Si_bridges": 39, "oxygens_on_one_Si": 18, "O_O_bonds": 0}, "structure_from_the_learned_potentials": {"cell_angstrom": [10.5, 10.5, 29.0], "elements": "O O O O O Si O Si O O O O Si O Si O Si O Si O O O O Si O Si Si Si O Si O O O Si O Si Si O Si Si O O Si O O Si O Si O O O O O O O Si Si O O O O Si O O O O O O Si O O Si O Hf O O O O Hf Hf O O Hf O O Hf O O Hf O Hf O O O O O Hf O Hf O O O O O O O Hf O O O Hf Hf Hf O O Hf O Hf Hf O O O Hf Hf Hf O O O O O O Hf Hf Hf O O Hf O O O O O O Hf O O O Tm O Tm Po O O O Tm O O O O Tm O Po O Tm Tm", "tags": "000101110101011001100000000101101110000000101101110011000101111110111101122221211211221121212222121122221221211221121212221111222112111211111212111111111111111111111", "positions_angstrom": [[1.98, 3.914, 7.781], [7.871, 2.614, 7.898], [5.545, 5.747, 6.403], [5.507, 8.537, 10.458], [4.013, 0.08, 5.822], [2.084, 1.807, 11.687], [4.405, 6.812, 8.724], [10.434, 6.071, 10.824], [9.98, 6.447, 5.021], [7.551, 4.877, 12.359], [4.756, 4.007, 8.17], [8.809, 4.184, 16.777], [0.583, 4.335, 8.51], [8.902, 1.024, 9.873], [4.285, 0.82, 13.648], [0.914, 9.46, 8.76], [7.845, 2.907, 6.284], [2.765, 4.814, 13.148], [2.109, 10.381, 9.351], [8.814, 4.104, 5.762], [8.344, 1.584, 5.448], [6.611, 7.559, 8.08], [1.002, 4.284, 5.367], [5.262, 9.753, 6.439], [1.362, 9.98, 6.246], [8.335, 0.04, 5.97], [10.143, 5.045, 5.861], [7.298, 1.251, 13.959], [5.351, 8.254, 5.815], [7.697, 4.993, 10.688], [0.623, 2.189, 12.354], [2.798, 0.661, 8.074], [10.463, 5.462, 12.336], [6.131, 5.174, 13.276], [2.914, 3.085, 11.227], [9.176, 7.733, 5.659], [5.084, 4.227, 6.601], [10.095, 8.07, 6.956], [2.203, 3.553, 6.193], [0.196, 9.522, 7.311], [6.27, 3.27, 6.033], [4.989, 9.603, 8.026], [3.654, 4.347, 11.884], [9.394, 0.018, 7.226], [8.434, 1.597, 12.824], [4.81, 5.316, 9.265], [2.123, 1.965, 5.888], [1.618, 8.498, 11.478], [9.297, 9.564, 16.336], [6.346, 5.254, 9.883], [6.756, 10.362, 6.31], [8.835, 9.25, 5.042], [2.704, 9.279, 10.423], [5.115, 4.119, 12.538], [10.26, 2.956, 8.683], [2.582, 0.539, 6.475], [6.294, 7.138, 6.532], [3.183, 0.876, 12.405], [7.734, 7.048, 5.851], [0.659, 7.468, 10.648], [8.372, 3.528, 10.4], [10.106, 8.104, 16.505], [8.852, 6.097, 10.39], [0.587, 9.51, 12.154], [1.508, 1.04, 10.343], [10.331, 5.324, 7.464], [3.844, 5.256, 10.564], [0.771, 5.013, 9.933], [8.817, 2.443, 9.192], [5.256, 2.398, 20.201], [3.7, 4.014, 5.784], [5.35, 8.207, 8.922], [5.675, 6.684, 13.114], [1.791, 7.397, 22.451], [5.289, 0.714, 23.979], [0.041, 1.028, 22.153], [5.288, 3.521, 23.917], [6.688, 5.075, 18.028], [8.792, 2.147, 22.446], [6.939, 3.641, 16.386], [3.527, 0.129, 18.245], [1.789, 0.714, 23.974], [3.524, 3.916, 19.876], [1.858, 10.219, 20.128], [5.292, 8.774, 23.925], [5.292, 7.398, 22.456], [8.791, 7.161, 16.207], [7.743, 2.234, 15.171], [3.542, 10.063, 23.551], [1.744, 7.727, 20.23], [0.043, 10.065, 23.549], [5.317, 4.974, 20.207], [3.54, 1.029, 22.159], [8.791, 5.962, 23.976], [5.286, 5.961, 23.979], [7.045, 8.806, 21.974], [3.322, 3.034, 16.19], [0.041, 6.281, 22.157], [0.034, 3.922, 19.92], [4.557, 9.756, 13.838], [1.789, 5.961, 23.972], [3.54, 6.281, 22.156], [1.787, 3.522, 23.912], [7.04, 6.282, 22.164], [7.092, 2.471, 18.314], [3.534, 3.551, 21.962], [0.038, 4.81, 23.541], [3.443, 2.611, 18.302], [0.04, 8.802, 21.971], [3.687, 5.211, 18.225], [0.062, 9.087, 19.84], [3.537, 4.811, 23.543], [5.29, 2.147, 22.45], [8.762, 2.418, 20.347], [6.899, 7.713, 18.237], [7.042, 10.064, 23.555], [5.463, 10.203, 19.822], [1.79, 2.146, 22.443], [0.254, 3.819, 16.644], [1.794, 8.772, 23.92], [8.79, 3.523, 23.915], [0.036, 3.552, 21.958], [3.603, 9.165, 19.805], [5.246, 6.416, 18.751], [1.775, 1.201, 18.65], [0.181, 0.032, 18.35], [7.039, 3.555, 21.964], [7.041, 1.032, 22.165], [8.792, 8.774, 23.928], [5.243, 2.516, 16.638], [8.743, 4.905, 19.904], [7.039, 4.812, 23.548], [7.054, 3.777, 19.876], [5.246, 1.29, 18.453], [5.327, 7.677, 20.366], [8.796, 0.715, 23.976], [7.109, 8.931, 19.883], [1.771, 2.435, 20.296], [8.699, 10.144, 19.932], [2.587, 7.674, 12.469], [1.809, 4.979, 20.065], [3.55, 8.805, 21.969], [8.798, 7.644, 20.275], [8.792, 7.4, 22.457], [10.452, 7.868, 18.121], [5.788, 1.486, 13.405], [2.139, 4.766, 15.894], [9.464, 3.56, 12.943], [6.939, 10.486, 17.579], [4.629, 8.292, 12.348], [7.298, 9.054, 16.096], [3.547, 1.787, 14.722], [10.468, 4.315, 14.625], [7.474, 10.182, 14.357], [8.655, 6.208, 18.213], [6.402, 4.754, 14.809], [0.25, 5.205, 18.084], [1.582, 2.192, 16.603], [3.729, 7.801, 18.332], [9.859, 0.547, 11.617], [10.473, 2.632, 18.372], [1.353, 5.911, 14.162], [0.918, 7.634, 15.736], [1.93, 6.521, 18.464], [8.837, 1.159, 18.511]]}, "structure_after_r2SCAN": {"cell_angstrom": [10.5, 10.5, 29.0], "elements": "O O O O O Si O Si O O O O Si O Si O Si O Si O O O O Si O Si Si Si O Si O O O Si O Si Si O Si Si O O Si O O Si O Si O O O O O O O Si Si O O O O Si O O O O O O Si O O Si O Hf O O O O Hf Hf O O Hf O O Hf O O Hf O Hf O O O O O Hf O Hf O O O O O O O Hf O O O Hf Hf Hf O O Hf O Hf Hf O O O Hf Hf Hf O O O O O O Hf Hf Hf O O Hf O O O O O O Hf O O O Tm O Tm Po O O O Tm O O O O Tm O Po O Tm Tm", "tags": "000101110101011001100000000101101110000000101101110011000101111110111101122221211211221121212222121122221221211221121212221111222112111211111212111111111111111111111", "positions_angstrom": [[1.98, 3.914, 7.781], [7.871, 2.614, 7.898], [5.545, 5.747, 6.403], [5.583, 8.563, 10.445], [4.013, 0.08, 5.822], [2.118, 1.753, 11.692], [4.407, 6.826, 8.755], [10.406, 6.034, 10.813], [9.98, 6.447, 5.021], [7.548, 4.914, 12.352], [4.756, 4.007, 8.17], [9.066, 3.452, 16.655], [0.583, 4.335, 8.51], [8.889, 0.981, 9.746], [4.35, 0.818, 13.516], [0.914, 9.46, 8.76], [7.845, 2.907, 6.284], [2.738, 4.774, 13.036], [2.146, 10.341, 9.334], [8.814, 4.104, 5.762], [8.344, 1.584, 5.448], [6.611, 7.559, 8.08], [1.002, 4.284, 5.367], [5.262, 9.753, 6.439], [1.362, 9.98, 6.246], [8.335, 0.04, 5.97], [10.143, 5.045, 5.861], [7.304, 1.34, 13.638], [5.351, 8.254, 5.815], [7.698, 4.98, 10.68], [0.662, 2.138, 12.332], [2.798, 0.661, 8.074], [10.387, 5.444, 12.328], [6.142, 5.234, 13.276], [3.054, 2.96, 11.244], [9.176, 7.733, 5.659], [5.084, 4.227, 6.601], [10.095, 8.07, 6.956], [2.203, 3.553, 6.193], [0.196, 9.522, 7.311], [6.27, 3.27, 6.033], [4.989, 9.603, 8.026], [3.705, 4.292, 11.851], [9.394, 0.018, 7.226], [8.485, 1.401, 12.509], [4.818, 5.313, 9.254], [2.123, 1.965, 5.888], [1.642, 8.416, 11.435], [9.613, 9.42, 16.037], [6.346, 5.242, 9.882], [6.756, 10.362, 6.31], [8.835, 9.25, 5.042], [2.729, 9.208, 10.386], [5.143, 4.148, 12.57], [10.26, 2.956, 8.683], [2.582, 0.539, 6.475], [6.294, 7.138, 6.532], [3.158, 0.716, 12.374], [7.734, 7.048, 5.851], [0.654, 7.422, 10.608], [8.379, 3.508, 10.42], [10.414, 7.977, 16.346], [8.838, 6.088, 10.335], [0.648, 9.421, 12.168], [1.541, 0.989, 10.335], [10.331, 5.324, 7.464], [3.842, 5.199, 10.534], [0.771, 4.974, 9.95], [8.815, 2.443, 9.182], [5.506, 2.395, 20.052], [3.7, 4.014, 5.784], [5.367, 8.214, 8.921], [5.698, 6.741, 13.046], [2.066, 7.4, 22.251], [5.564, 0.717, 23.778], [0.316, 1.031, 21.952], [5.563, 3.524, 23.716], [7.068, 5.099, 17.806], [9.067, 2.15, 22.246], [7.112, 3.64, 16.227], [3.786, 0.072, 18.067], [2.064, 0.718, 23.773], [3.812, 3.91, 19.674], [2.122, 10.235, 19.972], [5.568, 8.777, 23.724], [5.567, 7.401, 22.255], [9.203, 6.922, 16.071], [7.749, 2.703, 14.434], [3.817, 10.066, 23.35], [2.045, 7.733, 19.943], [0.318, 10.068, 23.348], [5.602, 4.979, 19.965], [3.816, 1.032, 21.958], [9.066, 5.965, 23.776], [5.561, 5.964, 23.778], [7.32, 8.809, 21.773], [3.612, 3.116, 16.05], [0.316, 6.284, 21.956], [0.353, 3.948, 19.738], [4.605, 9.782, 13.887], [2.064, 5.964, 23.771], [3.816, 6.284, 21.956], [2.062, 3.524, 23.711], [7.315, 6.285, 21.963], [7.246, 2.432, 18.182], [3.809, 3.554, 21.761], [0.313, 4.813, 23.34], [3.767, 2.571, 18.121], [0.316, 8.804, 21.77], [4.028, 5.145, 17.912], [0.357, 9.119, 19.647], [3.812, 4.814, 23.342], [5.565, 2.15, 22.249], [9.022, 2.412, 20.143], [7.17, 7.772, 18.012], [7.317, 10.067, 23.354], [5.708, 10.197, 19.653], [2.065, 2.149, 22.242], [0.534, 3.704, 16.497], [2.069, 8.775, 23.72], [9.065, 3.526, 23.714], [0.311, 3.555, 21.757], [3.834, 9.104, 19.595], [5.532, 6.408, 18.504], [2.066, 1.184, 18.49], [0.462, 0.026, 18.138], [7.314, 3.558, 21.763], [7.316, 1.035, 21.964], [9.068, 8.776, 23.728], [5.535, 2.385, 16.394], [9.026, 4.885, 19.771], [7.314, 4.815, 23.347], [7.336, 3.768, 19.699], [5.488, 1.268, 18.32], [5.596, 7.659, 20.142], [9.071, 0.718, 23.775], [7.362, 8.985, 19.694], [2.119, 2.454, 20.131], [8.979, 10.153, 19.716], [2.597, 7.589, 12.437], [2.111, 5.0, 19.746], [3.825, 8.808, 21.768], [9.018, 7.627, 20.07], [9.067, 7.404, 22.256], [10.653, 7.874, 17.996], [5.818, 1.376, 13.002], [2.315, 4.779, 15.766], [9.379, 3.45, 12.953], [7.284, 10.432, 17.459], [4.614, 8.351, 12.313], [7.612, 9.05, 15.989], [3.761, 1.972, 14.483], [10.593, 4.214, 14.532], [7.502, 10.504, 14.543], [8.955, 6.348, 18.232], [6.331, 4.927, 14.86], [0.398, 5.183, 17.858], [1.919, 2.172, 16.437], [4.02, 7.764, 18.093], [10.005, 0.463, 11.394], [10.902, 2.583, 18.298], [1.378, 5.842, 14.046], [1.351, 7.489, 15.815], [2.196, 6.503, 18.054], [9.132, 1.242, 18.328]]}, "notes_on_the_results": {"known_limit": "Where our DFT code holds a lanthanide's 4f shell in the core, it uses pslibrary's PAW files with an added f projector. That projector was set by agreement with VASP, so a repeat in VASP isn't wholly independent. "}, "run_times": ["melt and quench of 2 cells with the learned potential PET-MAD, 64 runs (165 atoms): 2,279 to 7,648 s each on 4 vCPUs (AMD EPYC, Intel Xeon).", "r²SCAN relaxation in our DFT code, 127 runs (165 atoms): 363 to 1,879 s each on 16 vCPUs (AMD EPYC, Intel Xeon).", "HSE06 single point in our DFT code, 4 runs (165 atoms): 775 to 1,304 s each on 16 vCPUs (AMD EPYC, Intel Xeon)."]}